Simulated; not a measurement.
{"formula": "Cu2MgGeSe4", "space_group": "I-42m", "property": "Seebeck coefficient against doping and temperature", "of": {"carriers": "electrons"}, "method": {"name": "Boltzmann equation at a constant relaxation time, on HSE06's bands with spin–orbit coupling, as our own script fitted them to its levels and r²SCAN's", "program": "The DFT code and BoltzTraP2 26.3.1", "known_error": "In our tests on 16 doped crystals with gaps under 1 eV in r²SCAN, it missed 66 measured coefficients by 20 μV/K in the median, and nine in ten by under 70."}, "notes": ["BoltzTraP2 interpolated the bands from 141 k-points that symmetry leaves distinct, and misses further points near the edges by about 2 meV.", "Each mass is that of one parabolic band with as many electrons and the same conductivity or Seebeck coefficient.", "The values without an axis are for grains of all orientations side by side.", "While one sign of carrier conducts, the coefficient depends on how the relaxation time changes with energy, and not on its length. The second set of values has scattering in proportion to the density of states, which in doped crystals missed measurements by more, nearly always falling short, and sometimes had the wrong sign.", "Doping only moves the Fermi level in the static crystal's bands, which is crude at 10²¹ per cm³. Phonon drag and polarons are left out, and whether the crystal can be so doped or so heated isn't calculated.", "The remaining notes are on the crystal's structure and ground state.", "r²SCAN puts Cu's and Ag's filled d levels too high, so such a compound's gap is typically 0.6 to 1.1 eV too narrow, and can close."], "caution": "Some of these results are doubtful; see the notes after them.", "values": {"net_doping_per_cm3": [1e+18, 1e+19, 1e+20, 1e+21], "seebeck_coefficient_microvolt_per_K": {"300 K": [-249, -93, -51, null], "600 K": [-348, -172, -97, null], "900 K": [-436, -254, -144, null]}, "seebeck_coefficient_with_scattering_by_density_of_states_microvolt_per_K": {"300 K": [-195, -52, 47, null], "600 K": [-280, -103, 29, null], "900 K": [-341, -153, -2, null]}, "seebeck_coefficient_by_axis_microvolt_per_K": {"a": {"300 K": [-250, -93, -56, null], "600 K": [-350, -174, -107, null], "900 K": [-444, -263, -158, null]}, "c": {"300 K": [-248, -92, -42, null], "600 K": [-345, -168, -77, null], "900 K": [-422, -238, -114, null]}}, "conductivity_over_relaxation_time_1e18_per_ohm_m_s": {"300 K": [0.18, 1.6, 9.5, null], "600 K": [0.15, 1.4, 8.7, null], "900 K": [0.12, 1.1, 7.5, null]}, "conductivity_over_relaxation_time_by_axis_1e18_per_ohm_m_s": {"a": {"300 K": [0.17, 1.5, 9.4, null], "600 K": [0.15, 1.4, 8.8, null], "900 K": [0.12, 1.1, 7.8, null]}, "c": {"300 K": [0.19, 1.7, 9.6, null], "600 K": [0.17, 1.5, 8.4, null], "900 K": [0.13, 1.2, 6.9, null]}}, "undoped_seebeck_coefficient_microvolt_per_K": {"600 K": -612, "900 K": -362}, "undoped_seebeck_coefficient_with_scattering_by_density_of_states_microvolt_per_K": {"600 K": -954, "900 K": -630}, "undoped_seebeck_coefficient_by_axis_microvolt_per_K": {"a": {"600 K": -587, "900 K": -348}, "c": {"600 K": -657, "900 K": -390}}, "undoped_conductivity_over_relaxation_time_1e18_per_ohm_m_s": {"600 K": 5.5e-05, "900 K": 0.0043}, "undoped_conductivity_over_relaxation_time_by_axis_1e18_per_ohm_m_s": {"a": {"600 K": 5.4e-05, "900 K": 0.0043}, "c": {"600 K": 5.8e-05, "900 K": 0.0044}}, "undoped_carriers_of_each_sign_per_cm3": {"600 K": 290000000000000.0, "900 K": 2.8e+16}, "fermi_level_above_the_conduction_band_bottom_eV": {"300 K": [0.0, 0.1, 0.34, null], "600 K": [-0.07, 0.07, 0.3, null], "900 K": [-0.18, 0.01, 0.25, null]}, "conductivity_mass_in_electron_masses": {"300 K": [0.16, 0.18, 0.3, null], "600 K": [0.18, 0.2, 0.32, null], "900 K": [0.23, 0.25, 0.38, null]}, "seebeck_mass_in_electron_masses": {"300 K": [0.15, 0.15, 0.37, null], "600 K": [0.16, 0.17, 0.37, null], "900 K": [0.21, 0.23, 0.41, null]}, "highest_power_factor_over_relaxation_time_1e10_W_per_m_K2_s": {"300 K": 3.7, "600 K": 12, "900 K": 22}, "doping_at_that_power_factor_per_cm3": {"300 K": 2e+20, "600 K": 4e+20, "900 K": 5e+20}, "seebeck_coefficient_at_that_power_factor_microvolt_per_K": {"300 K": -46, "600 K": -77, "900 K": -99}, "with_a_coefficient_of_at_least_100_microvolt_per_K": {"highest_power_factor_over_relaxation_time_1e10_W_per_m_K2_s": {"300 K": 1.5, "600 K": 6.7, "900 K": 22}, "doping_at_that_power_factor_per_cm3": {"300 K": 5e+18, "600 K": 7e+19, "900 K": 5e+20}, "seebeck_coefficient_at_that_power_factor_microvolt_per_K": {"300 K": -134, "600 K": -100, "900 K": -101}}, "gap_of_these_bands_eV": 1.15}, "structure": {"cell": {"a": 5.72, "c": 11.06}, "sites": [["Cu", "4d", 0, 0.5, 0.25], ["Mg", "2a", 0, 0, 0], ["Ge", "2b", 0, 0, 0.5], ["Se", "8i", 0.2357, 0.2357, 0.3678]], "relaxed_in": "r²SCAN", "starting_structure": "a calculated one, made by putting other elements into a structure from the Materials Project or the Crystallography Open Database and relaxing it with the learned potential PET-OMat"}, "ground_state": {"method": "r²SCAN", "program": "dft", "energy_above_hull_meV_per_atom": 18, "magnetic_order": "none"}, "notes_on_the_results": {"notes": ["The bands are r²SCAN's, corrected by a fit to HSE06's own levels at 48 k-points. Near the edges the fit misses a point that is left out of it by about 7 meV, on average.", "The bands have a gap of 1.15 eV, against a gap of 0.42 eV in r²SCAN with spin–orbit coupling.", "Within 0.3 eV of their bottom, the conduction bands have minima at Γ (one valley).", "The undoped values hang on the gap, and the coefficient above all on the assumption that electrons and holes have the same relaxation time. At 600 and 900 K they hold only for a perfect crystal, since a real one's defects can outnumber so few carriers. At 600 K the coefficient can be tens of μV/K off, since the sums count no state over 18 kT from the Fermi level. At 300 K the gap is too wide for the sums to give them.", "A null Seebeck coefficient at one doping is where the Fermi level would lie over 0.5 eV beyond the gap, which wasn't calculated.", "The highest power factor is sought among the dopings of 10¹⁷ to 10²¹ per cm³ that give the coefficient the carriers' own sign, and leave the Fermi level within 0.5 eV of the gap. At 300, 600 and 900 K its coefficient is under 100 μV/K in size, so the carriers' own conduction of heat would leave a poor thermoelectric."]}, "run_times": {"this_property": ["r²SCAN+SOC single point with band energies, 4 runs (8 atoms, 5×5×5 k-mesh): from 14 s (bands at 16 k-points) to 39 s (bands at 81 k-points) on 16 vCPUs (AMD EPYC), summing to 1.7 min.", "r²SCAN+SOC single point with band energies (8 atoms, 5×5×5 k-mesh, bands at 6 k-points): 42 s on 4 vCPUs (AMD EPYC).", "Gaussian-process model of a hybrid's correction to the bands, 4 runs: 1 to 3 s each on 4 vCPUs (Intel Xeon), summing to 7 s.", "HSE06+SOC single point with band energies, 3 runs (8 atoms, 3×3×3 k-mesh, light settings): from 2.3 min (bands at 12 k-points) to 3.6 min (bands at 18 k-points) on 16 vCPUs (AMD EPYC), summing to 8.8 min.", "BoltzTraP2, band interpolation and Boltzmann transport (8 atoms, 10 bands, 141 irreducible k-points): 8 s on 4 vCPUs (Intel Xeon).", "BoltzTraP2, band interpolation and search for valleys (8 atoms, 10 bands, 141 irreducible k-points): 8 s on 4 vCPUs (Intel Xeon).", "Together these used 2.9 vCPU-hours."]}}